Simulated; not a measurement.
{"formula": "LaAu3Sn2", "space_group": "Immm", "property": "orbital make-up of the electronic states", "method": {"name": "r²SCAN, with Löwdin's projections of the states", "program": "our DFT code", "known_error": "In our tests on 61 crystals, our DFT code and VASP agreed within 0.05 eV on a centre and 1 point on a share nine times in ten, but another choice of orbitals often changes a share by 10 to 60% of itself, and typically moves a centre by 0.1 eV, or by 0.3 for an early metal's d and 0.7 for a metal's p."}, "notes": ["Our DFT code projects the states on free atoms' orbitals, made orthogonal by Löwdin's method, and our own script averages over energy, so counts and shares are approximate.", "A shell's centre is the mean energy of the middle 80% of its filled states, over all its element's atoms, and its marks are the means around their 10% and 90% points. Its count includes its share of the bonds, so a formally empty shell has one too.", "Energies are from the Fermi level, and states are counted down to −12 eV, or −17 for La 5d, Sn 5s and Sn 5p. A shell may have gaps between its marks, so its centre is a mean and needn't be a level. Weight in a distant band can pull a mark far out, and the centre too.", "Densities of states are of both spins, and are converged to about 5%, except beside narrow peaks and in dips. Those at the Fermi level are averaged over about 0.1 eV, so beside a steep edge they take in its tail.", "The rest of the states lies in shells that aren't named, such as most elements' outer s, or in no orbital, as between the atoms. Most metals' empty p shells aren't projected on, so their neighbours' counts and shares take in part of that weight.", "The d shell of La is wide enough to take in part of the neighbours' states, so its weight in the filled states and at the Fermi level can be too high.", "The f shell of La is empty in the free atom, so its count is mixed in from other states, and its weight in the filled states and at the Fermi level depends much on the projection.", "These states are calculated without spin–orbit coupling, which would split Au 5d and Sn 5p."], "values": {"filled_shells": {"La 5d": {"electrons_per_atom": 2.2, "centre_eV": -2.76, "lower_mark_eV": -6.9, "upper_mark_eV": -0.3}, "La 4f": {"electrons_per_atom": 0.2, "centre_eV": -2.37, "lower_mark_eV": -5.3, "upper_mark_eV": -0.3}, "Au 5d": {"electrons_per_atom": 9.6, "centre_eV": -4.61, "lower_mark_eV": -5.7, "upper_mark_eV": -3.3}, "Sn 5s": {"electrons_per_atom": 1.5, "centre_eV": -7.28, "lower_mark_eV": -9.3, "upper_mark_eV": -1.8}, "Sn 5p": {"electrons_per_atom": 2.8, "centre_eV": -2.99, "lower_mark_eV": -6.0, "upper_mark_eV": -0.4}}, "states_at_the_fermi_level_per_eV_per_atom": 0.33, "mean_states_per_eV_per_atom_in_ranges_from_the_fermi_level": {"−1.5 to 0 eV": 0.5, "−0.3 to 0 eV": 0.47, "0 to 0.3 eV": 0.27, "0 to 1.5 eV": 0.36}, "shares_at_the_fermi_level_percent": {"Sn 5p": 39, "La 5d": 30, "Au 5d": 12, "Sn 5s": 4, "La 4f": 3, "the rest": 13}, "states_at_the_fermi_level_per_eV_per_atom_of_its_element": {"La 5d": 0.58, "La 4f": 0.057, "Au 5d": 0.076, "Sn 5s": 0.041, "Sn 5p": 0.38}}, "structure": {"cell": {"a": 4.848, "b": 7.784, "c": 14.956}, "sites": [["La", "4i", 0, 0, 0.1393], ["Au", "4g", 0, 0.3256, 0], ["Au", "8l", 0, 0.2278, 0.3137], ["Sn", "4h", 0, 0.3134, 0.5], ["Sn", "4j", 0.5, 0, 0.3245]], "relaxed_in": "r²SCAN", "starting_structure": "a calculated one from the Alexandria database"}, "ground_state": {"method": "r²SCAN", "program": "our DFT code", "energy_above_hull_meV_per_atom": 39, "magnetic_order": "none"}, "notes_on_the_results": {"notes": ["Within 1.5 eV of the Fermi level the density of states, per eV and atom and averaged over about 0.1 eV, is highest (0.68) at −0.45 eV. It stays above half of that from −1.38 to −0.03 eV. Within 1.5 eV of the Fermi level it is lowest (0.21) at +0.35 eV."]}, "run_times": {"this_property": ["Our DFT code, r²SCAN single point with density of states (12 atoms, 8×8×8 k-mesh, 14×14×14 k-mesh for the density of states): 82 s on 16 vCPUs (AMD EPYC)."]}}